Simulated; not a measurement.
{"formula": "LaNi2Pt", "space_group": "R-3m", "property": "orbital make-up of the electronic states", "method": {"name": "r²SCAN, with Löwdin's projections of the states", "program": "our DFT code", "known_error": "In our tests on 61 crystals, our DFT code and VASP agreed within 0.05 eV on a centre and 1 point on a share nine times in ten, but another choice of orbitals often changes a share by 10 to 60% of itself, and typically moves a centre by 0.1 eV, or by 0.3 for an early metal's d and 0.7 for a metal's p."}, "notes": ["Our DFT code projects the states on free atoms' orbitals, made orthogonal by Löwdin's method, and our own script averages over energy, so counts and shares are approximate.", "A shell's centre is the mean energy of the middle 80% of its filled states, over all its element's atoms, and its marks are the means around their 10% and 90% points. Its count includes its share of the bonds, so a formally empty shell has one too.", "Energies are from the Fermi level, and states are counted down to −12 eV, or −17 for La 5d. A shell may have gaps between its marks, so its centre is a mean and needn't be a level. Weight in a distant band can pull a mark far out, and the centre too.", "Densities of states are of both spins, and are converged to about 5%, except beside narrow peaks and in dips. Those at the Fermi level are averaged over about 0.1 eV, so beside a steep edge they take in its tail.", "The rest of the states lies in shells that aren't named, such as most elements' outer s, or in no orbital, as between the atoms. Most metals' empty p shells aren't projected on, so their neighbours' counts and shares take in part of that weight.", "The d shell of La is wide enough to take in part of the neighbours' states, so its weight in the filled states and at the Fermi level can be too high.", "The f shell of La is empty in the free atom, so its count is mixed in from other states, and its weight in the filled states and at the Fermi level depends much on the projection.", "These states are calculated without spin–orbit coupling, which would split Pt 5d."], "caution": "The crystal's structure or ground state is in some doubt; see the notes after the results.", "values": {"filled_shells": {"La 5d": {"electrons_per_atom": 2.4, "centre_eV": -2.99, "lower_mark_eV": -5.5, "upper_mark_eV": -0.8}, "La 4f": {"electrons_per_atom": 0.3, "centre_eV": -2.1, "lower_mark_eV": -4.4, "upper_mark_eV": -0.6}, "Ni 3d": {"electrons_per_atom": 8.8, "centre_eV": -1.74, "lower_mark_eV": -3.3, "upper_mark_eV": -0.7}, "Pt 5d": {"electrons_per_atom": 8.9, "centre_eV": -3.58, "lower_mark_eV": -5.0, "upper_mark_eV": -1.2}}, "states_at_the_fermi_level_per_eV_per_atom": 0.73, "mean_states_per_eV_per_atom_in_ranges_from_the_fermi_level": {"−1.5 to 0 eV": 1.69, "−0.3 to 0 eV": 0.62, "0 to 0.3 eV": 0.72, "0 to 1.5 eV": 0.67}, "shares_at_the_fermi_level_percent": {"Ni 3d": 56, "La 5d": 15, "Pt 5d": 12, "La 4f": 2, "the rest": 16}, "states_at_the_fermi_level_per_eV_per_atom_of_its_element": {"La 5d": 0.43, "La 4f": 0.048, "Ni 3d": 0.82, "Pt 5d": 0.34}}, "structure": {"cell": {"a": 5.184, "c": 25.697}, "sites": [["La", "3a", 0, 0, 0], ["La", "6c", 0, 0, 0.1369], ["Ni", "18h", 0.1649, 0.8351, 0.2511], ["Pt", "3b", 0, 0, 0.5], ["Pt", "6c", 0, 0, 0.3327]], "relaxed_in": "r²SCAN", "starting_structure": "a calculated one from the Open Quantum Materials Database"}, "ground_state": {"method": "r²SCAN", "program": "our DFT code", "energy_above_hull_meV_per_atom": 112, "magnetic_order": "ferromagnetic"}, "notes_on_the_results": {"notes": ["Within 1.5 eV of the Fermi level the density of states, per eV and atom and averaged over about 0.1 eV, is highest (2.99) at −1.40 eV. It stays above half of that from −2.73 to −0.78 eV, which reaches beyond those 1.5 eV. Within 1.5 eV of the Fermi level it is lowest (0.41) at +0.45 eV.", "The remaining notes are on the crystal's structure and ground state.", "DFT often gives a metal weak moments that the real one lacks, so this one's may not be real."]}, "run_times": {"this_property": ["Our DFT code, r²SCAN single point with density of states (12 atoms, 8×8×8 k-mesh, 15×15×15 k-mesh for the density of states, spin-polarised): 2.7 min on 16 vCPUs (Intel Xeon)."]}}